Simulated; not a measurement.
{"formula": "Mg3Al4", "space_group": "R-3m", "property": "optical response and colour of a metal", "method": {"name": "r²SCAN", "program": "dft", "known_error": "In our tests on 21 metals, its reflectance near 633 nm missed the measured one by 4 percentage points in the median, but by 19 to 28 in copper, TiN and AuAl₂, and in an earlier test by 38 in VN."}, "notes": ["The spectrum is that of independent particles, without local fields or spin–orbit coupling. The free electrons' damping isn't calculated, but taken as 0.1 eV. The transitions between bands are smeared by 0.1 eV, and their lifetimes, which would smooth peaks and dips, are left out.", "A reflectance is a flat surface's at normal incidence, and the colour is that of its mirror reflection in daylight. They and ε are means over polarisations. The film is free-standing and has that mean ε, and the sunlight is AM1.5G. The sphere is far smaller than the wavelength, and a value for a range is a mean over photon energy.", "The lowest plasmon is taken as the first energy at which ε₁ rises through zero with an ε₂ under 2, or under 5 if that zero is sharp. The strongest peak of energy loss can lie far higher. Over 8 eV ε₁ often grazes zero, so the plasmon can be many eV wide, and another zero could have counted. Its energy hasn't been tested against measurement."], "structure": {"cell": {"a": 4.656, "c": 21.553}, "sites": [["Mg", "3a", 0, 0, 0], ["Mg", "6c", 0, 0, 0.4309], ["Al", "6c", 0, 0, 0.1701], ["Al", "6c", 0, 0, 0.2987]], "relaxed_in": "r²SCAN", "starting_structure": "a calculated one from the Open Quantum Materials Database"}, "values": {"unscreened_plasma_energy_of_free_electrons_eV": 7.67, "least_unscreened_plasma_energy_over_polarisations_eV": 6.8, "polarisation_of_plasmon_and_onset": "across c", "lowest_plasmon_eV": 13.5, "interband_onset_eV": null, "reflectance_percent": {"450 nm": 86, "550 nm": 85, "633 nm": 83, "650 nm": 83}, "permittivity_at_633_nm": {"ε1": -39, "ε2": 31}, "interband_ε2": {"0.5 eV": 58, "0.75 eV": 69, "1 eV": 44, "1.25 eV": 64, "1.5 eV": 69, "2 eV": 28, "3 eV": 7.0, "5 eV": 1.3}, "plasmonic_quality_−ε1/ε2_at_633_nm": 1.3, "colour_CIELAB": {"L*": 94, "a*": 0, "b*": -1, "C*": 1}, "sunlight_absorbed_by_an_opaque_piece_percent": 17, "daylight_through_a_10_nm_film_percent": 10, "width_of_hyperbolic_range_eV": 0.0, "absorption_of_a_small_sphere_in_water_um2_per_um3": {"400 to 700 nm": 4.6, "700 to 1350 nm": 1.9}, "mean_interband_ε2_from_800_to_2500_nm": 59}, "ground_state": {"method": "r²SCAN", "program": "dft", "energy_above_hull_meV_per_atom": 98, "magnetic_order": "none"}, "notes_on_the_results": {"notes": ["The free electrons' plasma energy is 7.67 eV (8.1 across c and 6.8 along c). The plasmon is given for light polarised across c, where the crystal conducts best. With the transitions between bands, the lowest plasmon lies at 13.50 eV, where that polarisation's ε₁ rises through zero and ε₂, with the free electrons' part, is 0.06.", "Up to 8 eV, the mean ε₂ of the transitions between bands has a local peak of 75 at 1.4 eV. For light polarised across c, the ε₂ of the transitions between bands is already over 1 at 0.3 eV, the lowest energy that is looked at, so no onset is given. A clear window, in which it stays under 1 just above the plasmon, is looked for only where the plasmon lies under 5 eV.", "At 633 nm, depending on the polarisation, it reflects 85% across c and 81% along c, a contrast of 4 points.", "Between 0.5 and 5 eV, a small sphere of it in water absorbs with its most prominent peak at 1.16 eV, where its cross-section for each volume is 2.3 μm² per μm³ and ε is −13 + 46i for the polarisation that absorbs most. By 5 eV that cross-section has risen further, to 64. The sphere's plasmon needs ε₁ near −3.5 and a small ε₂."]}, "run_times": {"this_property": ["r²SCAN single point with independent-particle optics (7 atoms, 500 k-points, 62 bands, k·p interpolation between the k-points): 67 s on 4 vCPUs (Intel Xeon)."]}}